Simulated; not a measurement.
{"formula": "Y2Ni4AsP3", "space_group": "P-4m2", "property": "orbital make-up of the electronic states", "method": {"name": "r²SCAN, with Löwdin's projections of the states", "program": "our DFT code", "known_error": "In our tests on 61 crystals, our DFT code and VASP agreed within 0.05 eV on a centre and 1 point on a share nine times in ten, but another choice of orbitals often changes a share by 10 to 60% of itself, and typically moves a centre by 0.1 eV, or by 0.3 for an early metal's d and 0.7 for a metal's p."}, "notes": ["Our DFT code projects the states on free atoms' orbitals, made orthogonal by Löwdin's method, and our own script averages over energy, so counts and shares are approximate.", "A shell's centre is the mean energy of the middle 80% of its filled states, over all its element's atoms, and its marks are the means around their 10% and 90% points. Its count includes its share of the bonds, so a formally empty shell has one too.", "Energies are from the Fermi level, and states are counted down to −12 eV, or −17 for Y 4d, As 4s, As 4p and P 3p. A shell may have gaps between its marks, so its centre is a mean and needn't be a level. Weight in a distant band can pull a mark far out, and the centre too.", "Densities of states are of both spins, and are converged to about 5%, except beside narrow peaks and in dips. Those at the Fermi level are averaged over about 0.1 eV, so beside a steep edge they take in its tail.", "The rest of the states lies in shells that aren't named, such as most elements' outer s, or in no orbital, as between the atoms. Most metals' empty p shells aren't projected on, so their neighbours' counts and shares take in part of that weight.", "The d shell of Y is wide enough to take in part of the neighbours' states, so its weight in the filled states and at the Fermi level can be too high."], "structure": {"cell": {"a": 3.997, "c": 9.129}, "sites": [["Y", "2g", 0, 0.5, 0.2456], ["Ni", "1a", 0, 0, 0], ["Ni", "1b", 0.5, 0.5, 0], ["Ni", "2g", 0, 0.5, 0.6255], ["As", "1c", 0.5, 0.5, 0.5], ["P", "1d", 0, 0, 0.5], ["P", "2g", 0, 0.5, 0.8717]], "relaxed_in": "r²SCAN", "starting_structure": "a calculated one from the Alexandria database"}, "values": {"filled_shells": {"Y 4d": {"electrons_per_atom": 2.3, "centre_eV": null, "lower_mark_eV": null, "upper_mark_eV": -0.6}, "Ni 3d": {"electrons_per_atom": 8.9, "centre_eV": -2.55, "lower_mark_eV": -4.7, "upper_mark_eV": -1.0}, "As 4s": {"electrons_per_atom": 1.6, "centre_eV": -12.24, "lower_mark_eV": -14.6, "upper_mark_eV": -4.6}, "As 4p": {"electrons_per_atom": 3.6, "centre_eV": -5.1, "lower_mark_eV": null, "upper_mark_eV": -1.5}, "P 3p": {"electrons_per_atom": 3.8, "centre_eV": -4.79, "lower_mark_eV": -6.8, "upper_mark_eV": -1.5}}, "states_at_the_fermi_level_per_eV_per_atom": 0.34, "mean_states_per_eV_per_atom_in_ranges_from_the_fermi_level": {"−1.5 to 0 eV": 0.59, "−0.3 to 0 eV": 0.35, "0 to 0.3 eV": 0.36, "0 to 1.5 eV": 0.29}, "shares_at_the_fermi_level_percent": {"Ni 3d": 49, "P 3p": 20, "Y 4d": 18, "As 4p": 5, "As 4s": 1, "the rest": 7}, "states_at_the_fermi_level_per_eV_per_atom_of_its_element": {"Y 4d": 0.31, "Ni 3d": 0.41, "As 4s": 0.023, "As 4p": 0.16, "P 3p": 0.23}}, "ground_state": {"method": "r²SCAN", "program": "our DFT code", "energy_above_hull_meV_per_atom": 79, "magnetic_order": "none"}, "notes_on_the_results": {"notes": ["Part of Y 4d lies far down, among the s bands, which pull its lower mark down to −10.1 eV, and can pull its centre too, which comes out at −3.55 eV, so neither is given as a value.", "Part of As 4p lies far down, among the s bands, which pull its lower mark down to −8.7 eV, so that isn't given as a value.", "Within 1.5 eV of the Fermi level the density of states, per eV and atom and averaged over about 0.1 eV, is highest (0.93) at −0.70 eV. It stays above half of that from −1.08 to −0.33 eV. Within 1.5 eV of the Fermi level it is lowest (0.19) at +1.20 eV."]}, "run_times": {"this_property": ["Our DFT code, r²SCAN single point with density of states (10 atoms, 324 k-points, 2,312-point k-mesh for the density of states): 31 s on 16 vCPUs (AMD EPYC)."]}}